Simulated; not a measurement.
{"formula": "Mg6Se5S", "space_group": "C2/m", "property": "band gap", "method": {"name": "HSE06, without phonons or spin–orbit coupling, but for the values that name the coupling", "program": "dft", "known_error": "In our tests on 150 semiconductors to which it gave 1 to 4 eV, HSE06 missed the measured gap by 0.3 eV on average, and was up to about 1 eV too narrow in ionic ones."}, "notes": ["The change that spin–orbit coupling makes to the gap is from HSE06 made self-consistent with it.", "In our tests on 16 gaps under 4 eV, HSE06 with the coupling was 0.2 eV narrower than measured on average, and it can be 1 eV narrower in an ionic crystal.", "Coordinates of k are in the reciprocal axes of the conventional cell."], "structure": {"cell": {"a": 6.65, "b": 11.519, "c": 6.647, "beta": 109.48}, "sites": [["Mg", "4i", 0.2573, 0, 0.7465], ["Mg", "8j", 0.2447, 0.3375, 0.7467], ["Se", "2a", 0, 0, 0], ["Se", "4g", 0, 0.3331, 0], ["Se", "4h", 0, 0.1669, 0.5], ["S", "2d", 0, 0.5, 0.5]], "relaxed_in": "r²SCAN", "starting_structure": "a calculated one from the Alexandria database"}, "values": {"band_gap_eV": 2.78, "gap_type": "indirect", "valence_top_at": "Γ", "conduction_bottom_at": "zone-boundary point k = (0.5, 0.5, −0.5)", "least_direct_gap_eV": 2.88, "least_direct_gap_at": "zone-boundary point k = (0, 1, 0)", "band_gap_with_spin_orbit_eV": 2.64, "least_direct_gap_with_spin_orbit_eV": 2.87}, "ground_state": {"method": "r²SCAN", "program": "dft", "energy_above_hull_meV_per_atom": 16, "band_gap_eV": 2.58, "magnetic_order": "none"}, "run_times": {"this_property": ["HSE06 single point with band energies, 2 runs (12 atoms): 43 s (3×3×3 k-mesh, bands at 4 k-points) and 45 s (36 k-points, bands at 2 k-points) on 16 vCPUs (AMD EPYC).", "r²SCAN+SOC single point with band energies (12 atoms, 3×3×3 k-mesh, with a search for the band edges): 7.6 min on 16 vCPUs (AMD EPYC).", "HSE06+SOC single point with band energies (12 atoms, 3×3×3 k-mesh, bands at 2 k-points): 4.4 min on 32 vCPUs (Intel Xeon).", "Together these used 4.8 vCPU-hours."]}}